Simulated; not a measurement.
{"formula": "Ba3Zn2Si4", "space_group": "C2/m", "property": "electron–phonon coupling and superconductivity", "method": {"name": "Harmonic phonons and their coupling to the electrons by linear response in r²SCAN, without spin–orbit coupling, and then the isotropic Eliashberg equations, with an assumed μ* of 0.13, the conventional value (arXiv:cond-mat/9604124), which we take at the phonons' root mean square energy", "program": "dft", "known_error": "In our tests on 39 superconductors it gave 0.3 to 5.5 times the measured transition temperature, and typically 1.3 times, on 20 its λ was typically 1.5 times the value inferred from experiment, and a few metals that hardly superconduct, or don't, got transitions of up to 12 K."}, "notes": ["The mesh of phonons stands for a supercell 13 Å wide. The electrons' smearing of 0.4 eV, with which the phonons were calculated, can hide a weak charge-density wave. For the sums over the Fermi surface, the phonons and their coupling were interpolated onto a much denser mesh.", "A transition temperature of zero means that none was found down to 0.1 K."], "caution": "Some of these results are doubtful; see the notes after them.", "values": {"electron_phonon_coupling_lambda": 0.28, "lambda_by_the_element_that_moves": {"Ba": 0.08, "Zn": 0.06, "Si": 0.14}, "three_lowest_branches_share_of_lambda_percent": 10, "most_strongly_coupled_share_of_the_zone_that_gives_half_of_lambda_percent": 37, "superconducting_temperature_K": 0.0, "superconducting_temperature_at_other_mu_star_K": {"0.10": 0, "0.16": 0}, "superconducting_temperature_anisotropic_K": 0.0, "sommerfeld_coefficient_with_phonon_enhancement_mJ_per_K2_per_mol_of_formula_units": 6.7, "states_of_both_spins_at_fermi_level_per_eV_per_atom": 0.25, "plasma_energy_eV": 2.0, "root_mean_square_fermi_speed_1e6_m_per_s": 0.39, "coupling_weighted_logarithmic_mean_phonon_energy_meV": 16, "coupling_weighted_root_mean_square_phonon_energy_meV": 21, "lambda_times_mean_square_phonon_energy_meV2": 120, "phonon_energy_below_which_half_of_lambda_lies_meV": 17, "highest_phonon_energy_meV": 46}, "structure": {"cell": {"a": 12.451, "b": 4.256, "c": 8.908, "beta": 91.23}, "sites": [["Ba", "2a", 0, 0, 0], ["Ba", "4i", 0.338, 0, 0.3292], ["Zn", "4i", 0.388, 0, 0.7156], ["Si", "4i", 0.0575, 0, 0.3915], ["Si", "4i", 0.2809, 0, 0.943]], "relaxed_in": "r²SCAN", "starting_structure": "a calculated one from the Alexandria database"}, "ground_state": {"method": "r²SCAN", "program": "dft", "energy_above_hull_meV_per_atom": 0, "magnetic_order": "none"}, "notes_on_the_results": {"notes": ["With an eighth of the points on the mesh for the Fermi surface, λ comes out within 1%. The full mesh's density of states is within 3% of the converged one. The phonons' own mesh wasn't refined. The phonons were calculated directly at none of the wavevectors that would double the primitive cell, so an instability there could be missed."]}, "run_times": {"this_property": ["r²SCAN single point (9 atoms, 48 k-points): 8 s on 4 vCPUs (Intel Xeon).", "r²SCAN single point (9 atoms, 384 k-points): 13 s on 16 vCPUs (Intel Xeon).", "r²SCAN relaxation (9 atoms, 162 k-points, 2 steps): 7 s on 16 vCPUs (Intel Xeon).", "r²SCAN DFPT electron–phonon coupling with its ground state, Boltzmann resistivity and Eliashberg equations (9 atoms, 243 k-points, 9-point q-mesh, 4,608-point fine k- and q-mesh): 81 min on 60 vCPUs (Intel Xeon).", "Together these used 81 vCPU-hours."]}}